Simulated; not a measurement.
{"formula": "VMn4Ga3", "space_group": "P4/mmm", "property": "magnetic ground state among collinear orders", "method": {"name": "r²SCAN", "program": "dft", "known_error": "On metals of V to Ni other than oxides and halides in our tests, it told rightly whether a magnet has a net moment or is an antiferromagnet in 82 of 96, made strong magnets' net moments 14% too large on average, and gave moments to 13 of 22 that have no magnetic order. Its competing phases and elements may have used any of our builds. Put on one zero, their energies agreed within 0.13 meV per atom in nine of ten, but about one magnetic run in fifty ended in another state."}, "notes": ["The moments are spins alone, and a site's is that within a sphere whose radius is about 0.4 of its atom's shortest bond.", "A label such as Mn1 counts that element's sites, in the structure's order.", "The polarisation is averaged over about 0.1 eV.", "Moments that are too large can reverse the polarisation's sign, as they do in iron.", "In our tests r²SCAN made most magnetic metals' net moments too large, a few by over half. A weak moment can be several times too large, and even a large one may not be real.", "r²SCAN's large moments on Mn made several metals' volumes over 5% too large in our tests."], "caution": "Some of these results are doubtful; see the notes after them.", "values": {"magnetic_order": "ferrimagnetic", "kind_of_order_is_decided_in_this_method": true, "net_moment_μB_per_formula_unit": 11.47, "magnetisation_T": 1.18, "site_moments_μB": {"V": -1.96, "Mn1": 3.44, "Mn2": 3.51, "Ga1": -0.09, "Ga2": -0.1}, "spin_polarisation_at_fermi_level_percent": 1, "list_of_orders": [{"order": "the ground state's order (spins opposed in all of the Mn1–V pairs at 2.63 Å, none of the Mn2–Mn2 pairs at 2.89 Å and none of the Mn1–Mn2 pairs at 2.93 Å)", "energy_meV_per_magnetic_atom": 0}, {"order": "spins opposed in all of the Mn1–V pairs at 2.63 Å, all of the Mn2–Mn2 pairs at 2.89 Å and none of the Mn1–Mn2 pairs at 2.93 Å", "energy_meV_per_magnetic_atom": 40}, {"order": "spins opposed in all of the Mn1–V pairs at 2.63 Å, all of the Mn2–Mn2 pairs at 2.89 Å and half of the Mn1–Mn2 pairs at 2.93 Å", "energy_meV_per_magnetic_atom": 58}]}, "structure": {"cell": {"a": 3.134, "c": 11.579}, "sites": [["V", "1a", 0, 0, 0], ["Mn", "2h", 0.5, 0.5, 0.122], ["Mn", "2h", 0.5, 0.5, 0.3754], ["Ga", "1b", 0, 0, 0.5], ["Ga", "2g", 0, 0, 0.2454]], "relaxed_in": "r²SCAN", "starting_structure": "a calculated one from the Alexandria database"}, "ground_state": {"method": "r²SCAN", "program": "dft", "energy_above_hull_meV_per_atom": 54}, "notes_on_the_results": {"notes": ["By their coarse meshes of k-points, the list's energies can be several meV off.", "Spins are opposed in all of the Mn1–V pairs at 2.63 Å and in none of the Mn1–Mn1 pairs at 2.83 Å.", "This is the lowest state found from 30 collinear starts. The list's distances and energies, per V or Mn atom, are from rougher runs with fewer k-points, on the structure relaxed from parallel spins. Some spins of a parallel start turned over by themselves, so there is no relaxed parallel state to compare with. The list leaves out further states, from +72 up."]}}